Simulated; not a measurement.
{"material": "amorphous Ge₃₂Sb₁₅Te₅₃", "nominal_atomic_percent": {"Ge": 32.0, "Sb": 15.0, "Te": 53.0}, "how_its_cells_were_made": "A learned potential (a NEP) cooled 6 melts of about 100 atoms (starting temperature 1200 K) at 0.7 to 2.1 K/ps, under 0.3 GPa, and another, PET-MAD, annealed them. VASP, in r²SCAN+rVV10 without spin, then relaxed each glass's atoms and volume at 0 K. The melts were cooled under a load, which was chosen to bring six trial glasses near their measured densities. So fast a quench leaves more disorder than a real glass has, and the composition may really crystallise or unmix.", "cell": "Number 2 of 6. One cell's values scatter about the glass's.", "atoms_in_the_cell": {"Ge": 32, "Sb": 16, "Te": 54}, "structure": {"method": "A learned potential's quench, last relaxed in r²SCAN+rVV10 by our DFT code.", "cubic_cell_side_angstrom": 14.791, "positions_angstrom": {"Ge": [[8.4, 5.24, 10.45], [12.26, 11.83, 1.91], [7.98, 11.81, 1.73], [0.79, 12.51, 4.84], [5.97, 9.22, 11.17], [7.94, 10.19, 9.87], [3.59, 5.34, 4.01], [2.49, 11.35, 0.86], [8.25, 0.08, 13.55], [9.36, 13.71, 9.45], [2.05, 1.35, 3.79], [7.05, 5.94, 6.67], [8.24, 3.0, 9.31], [8.71, 12.2, 5.57], [11.99, 5.71, 9.48], [2.5, 9.24, 11.75], [1.99, 0.35, 14.79], [13.88, 6.65, 6.73], [2.53, 3.17, 8.2], [4.95, 0.5, 9.11], [7.04, 3.51, 7.18], [14.12, 10.6, 13.17], [14.59, 1.29, 6.33], [9.97, 11.43, 12.8], [13.61, 4.0, 6.81], [2.09, 12.78, 8.37], [9.42, 0.86, 6.65], [4.01, 3.6, 11.56], [3.47, 3.92, 0.84], [5.49, 0.6, 1.52], [14.44, 3.38, 13.65], [12.17, 12.97, 6.97]], "Sb": [[8.98, 6.87, 0.14], [7.34, 8.7, 3.98], [11.19, 7.7, 1.93], [1.32, 6.59, 10.63], [5.03, 7.03, 12.44], [4.71, 12.08, 5.08], [13.83, 9.72, 9.35], [10.6, 1.68, 8.98], [12.18, 2.01, 1.75], [5.34, 8.29, 0.28], [14.52, 5.18, 2.96], [9.56, 0.77, 2.43], [2.05, 8.68, 3.98], [10.61, 4.07, 0.35], [10.63, 6.01, 11.78], [12.59, 14.69, 13.55]], "Te": [[9.71, 10.33, 3.53], [12.13, 3.86, 3.91], [6.94, 5.0, 12.66], [13.64, 8.08, 11.65], [14.23, 0.19, 3.86], [1.46, 4.53, 5.35], [1.86, 4.87, 13.0], [2.29, 0.18, 6.47], [2.6, 6.71, 1.9], [14.77, 1.07, 12.25], [14.28, 4.33, 9.54], [6.66, 10.34, 6.33], [2.47, 10.84, 6.44], [4.69, 12.46, 9.1], [9.02, 6.79, 5.2], [6.58, 1.72, 10.87], [4.52, 10.62, 12.94], [1.06, 11.38, 10.98], [4.85, 7.04, 5.64], [10.97, 14.29, 5.04], [4.79, 3.19, 3.16], [4.43, 10.32, 2.77], [3.81, 5.33, 9.33], [7.98, 2.24, 0.55], [1.02, 2.65, 1.26], [0.99, 8.06, 7.95], [4.81, 2.13, 6.85], [3.14, 14.08, 2.38], [7.1, 13.53, 3.64], [14.26, 13.0, 0.37], [13.83, 7.71, 4.25], [7.86, 9.51, 14.56], [6.78, 6.1, 1.67], [7.84, 12.55, 11.31], [10.41, 11.54, 8.22], [4.29, 1.81, 14.11], [2.72, 1.45, 10.35], [10.09, 9.23, 11.18], [7.44, 7.18, 8.97], [13.46, 14.66, 8.39], [1.29, 9.12, 14.37], [8.49, 2.73, 5.12], [7.47, 14.12, 7.48], [12.0, 12.82, 11.53], [6.21, 13.42, 14.56], [12.87, 5.98, 0.31], [0.52, 10.73, 2.68], [11.85, 9.8, 0.13], [4.18, 9.49, 9.24], [10.07, 13.34, 0.66], [10.87, 4.27, 7.54], [10.9, 3.22, 12.47], [13.44, 11.08, 5.83], [11.8, 7.86, 7.96]]}}, "density": {"method": "The volume that VASP's r²SCAN+rVV10 gave after the learned potential's quench.", "known_error": "It was about 4% under the measured density in 32 chalcogenide glasses and films.", "g_per_cm3": 5.73}, "thermal_conductivity": {"method": "Calculated by the harmonic theory of Allen and Feldman, in r²SCAN+rVV10 without spin, by our plane-wave PAW DFT code. That relaxed the cell's atoms again at its volume, to 0.003 eV/Å, and found its force constants by perturbation theory, at 300 eV and Γ. They were interpolated to 4×4×4 wavevectors. The long-ranged forces of the Born charges are left out in this cell, where the filled and empty levels at that k-point, which may be a defect's, lie within 0.5 eV, and the levels there are smeared by 0.05 eV. A mode's diffusivity sums its couplings to the others by the heat flux, and we gave that sum's delta function a Gaussian's standard deviation of 0.29 meV, which is four spacings of the lower half of the modes. The modes have Bose–Einstein statistics, and the structure is frozen at every temperature. Anharmonicity, the long free paths of sound waves, any electrons' heat and a film's interfaces are left out.", "known_error": "It usually reads low, and it failed its check on changes. For about 35 chalcogenide glasses and films at room temperature, it gave a median of about 0.75 of the measured value, and 0.6 to 1.15 for eight in ten. Most bulk selenides read about 0.7, as did Ge₂Sb₂Te₅, the best-measured film, while one laboratory's films and two Te-rich glasses mostly read high. It followed the changes among bulk Ge–Ga–Se glasses, but among like tellurides it did worse than assuming none. Other temperatures are unchecked, and many such glasses soften or crystallise below 600 K.", "at_300_k_w_per_m_k": 0.173, "along_x_y_and_z_at_300_k_w_per_m_k": [0.179, 0.176, 0.165], "by_temperature_w_per_m_k": {"100 K": 0.162, "150 K": 0.169, "200 K": 0.171, "250 K": 0.173, "300 K": 0.173, "400 K": 0.174, "500 K": 0.174, "600 K": 0.175}}, "notes_on_the_results": {"remarks": ["4 of the 6 melts showed Bragg peaks at first, and ended amorphous only when cooled again, faster."]}, "run_times": ["r²SCAN+rVV10 relaxation, perturbation theory and Allen–Feldman sums in our DFT code (102 atoms): 3,001 s on 16 vCPUs (AMD EPYC)."]}